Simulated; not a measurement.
{"formula": "Sr3GeO", "space_group": "Pnma", "property": "Seebeck coefficient against doping and temperature", "of": {"carriers": "electrons"}, "method": {"name": "Boltzmann equation at a constant relaxation time, on r²SCAN's bands with spin–orbit coupling and without rVV10", "program": "The DFT code and BoltzTraP2 26.3.1", "known_error": "In our tests on 18 doped crystals with gaps under 1 eV in r²SCAN, it missed 76 measured coefficients by 24 μV/K in the median, and nine in ten by under 100. Our checks add no k-points between the lines that a note describes, so a value can occasionally be off by several times what they show, above all where many bands cross near an edge, as in a supercell."}, "notes": ["The undoped values hang on the gap, and the coefficient above all on the assumption that electrons and holes have the same relaxation time. At 300 K they hold only for a perfect crystal, since a real one's defects can outnumber so few carriers.", "Each mass is that of one parabolic band with as many electrons and the same conductivity or Seebeck coefficient. Those are of the electrons alone, and count the undoped crystal's own among them.", "The values without an axis are for grains of all orientations side by side.", "While one sign of carrier conducts, the coefficient depends on how the relaxation time changes with energy, and not on its length. The second set of values has scattering in proportion to the density of states, which in doped crystals missed measurements by more, nearly always falling short, and sometimes had the wrong sign.", "The highest power factor is sought among the dopings of 10¹⁷ to 10²¹ per cm³ that give the coefficient the carriers' own sign, and leave the Fermi level within 0.5 eV of the gap.", "Doping only moves the Fermi level in the static crystal's bands, which is crude at 10²¹ per cm³. Phonon drag and polarons are left out, and whether the crystal can be so doped or so heated isn't calculated."], "caution": "Some of these results are doubtful; see the notes after them.", "values": {"net_doping_per_cm3": [1e+18, 1e+19, 1e+20, 1e+21], "seebeck_coefficient_microvolt_per_K": {"300 K": [-356, -186, -74, -25], "600 K": [-468, -296, -138, -49], "900 K": [-138, -338, -188, -71]}, "seebeck_coefficient_with_scattering_by_density_of_states_microvolt_per_K": {"300 K": [-262, -96, -28, -8], "600 K": [-370, -196, -64, -14], "900 K": [-166, -247, -103, -20]}, "seebeck_coefficient_by_axis_microvolt_per_K": {"a": {"300 K": [-385, -214, -82, -26], "600 K": [-488, -318, -148, -52], "900 K": [-130, -352, -198, -76]}, "b": {"300 K": [-333, -161, -62, -24], "600 K": [-445, -268, -121, -44], "900 K": [-176, -320, -171, -62]}, "c": {"300 K": [-389, -217, -82, -26], "600 K": [-486, -319, -148, -51], "900 K": [-97, -349, -198, -73]}}, "conductivity_over_relaxation_time_1e18_per_ohm_m_s": {"300 K": [0.11, 0.99, 7.5, 44], "600 K": [0.086, 0.81, 6.9, 43], "900 K": [0.24, 0.73, 6.2, 42]}, "conductivity_over_relaxation_time_by_axis_1e18_per_ohm_m_s": {"a": {"300 K": [0.074, 0.73, 7.2, 46], "600 K": [0.073, 0.71, 6.7, 46], "900 K": [0.23, 0.68, 6.2, 45]}, "b": {"300 K": [0.19, 1.6, 8.7, 42], "600 K": [0.12, 1.1, 7.8, 42], "900 K": [0.27, 0.88, 6.9, 40]}, "c": {"300 K": [0.065, 0.65, 6.5, 42], "600 K": [0.066, 0.64, 6.1, 42], "900 K": [0.21, 0.62, 5.6, 41]}}, "undoped_seebeck_coefficient_microvolt_per_K": {"300 K": null, "600 K": null, "900 K": -14}, "undoped_seebeck_coefficient_with_scattering_by_density_of_states_microvolt_per_K": {"300 K": null, "600 K": null, "900 K": null}, "undoped_seebeck_coefficient_by_axis_microvolt_per_K": {"a": {"300 K": null, "600 K": null, "900 K": -2}, "b": {"300 K": null, "600 K": null, "900 K": null}, "c": {"300 K": null, "600 K": null, "900 K": 33}}, "undoped_conductivity_over_relaxation_time_1e18_per_ohm_m_s": {"300 K": 3.5e-05, "600 K": 0.02, "900 K": 0.22}, "undoped_conductivity_over_relaxation_time_by_axis_1e18_per_ohm_m_s": {"a": {"300 K": null, "600 K": 0.018, "900 K": 0.22}, "b": {"300 K": 4.7e-05, "600 K": 0.024, "900 K": 0.25}, "c": {"300 K": null, "600 K": 0.018, "900 K": 0.21}}, "undoped_carriers_of_each_sign_per_cm3": {"300 K": 170000000000000.0, "600 K": 1.2e+17, "900 K": 1.7e+18}, "fermi_level_above_the_conduction_band_bottom_eV": {"300 K": [-0.03, 0.04, 0.16, 0.48], "600 K": [-0.15, -0.02, 0.14, 0.47], "900 K": [-0.23, -0.11, 0.1, 0.46]}, "conductivity_mass_in_electron_masses": {"300 K": [0.26, 0.29, 0.38, 0.65], "600 K": [0.34, 0.35, 0.41, 0.65], "900 K": [0.4, 0.41, 0.45, 0.67]}, "seebeck_mass_in_electron_masses": {"300 K": [0.34, 0.4, 0.55, 0.84], "600 K": [0.47, 0.49, 0.58, 0.83], "900 K": [0.56, 0.57, 0.62, 0.81]}, "highest_power_factor_over_relaxation_time_1e10_W_per_m_K2_s": {"300 K": 4.4, "600 K": 13, "900 K": 24}, "doping_at_that_power_factor_per_cm3": {"300 K": 5e+19, "600 K": 1e+20, "900 K": 3e+20}, "seebeck_coefficient_at_that_power_factor_microvolt_per_K": {"300 K": -103, "600 K": -125, "900 K": -128}, "gap_of_these_bands_eV": 0.53}, "structure": {"cell": {"a": 7.109, "b": 10.06, "c": 7.109}, "sites": [["Sr", "4c", 0.0073, 0.25, 0.0575], ["Sr", "8d", 0.2234, 0.0298, 0.7231], ["Ge", "4c", 0.4804, 0.25, -0.0045], ["O", "4a", 0, 0, 0]], "relaxed_in": "r²SCAN+rVV10", "starting_structure": "a measured one from the Crystallography Open Database"}, "ground_state": {"method": "r²SCAN+rVV10", "program": "dft", "energy_above_hull_meV_per_atom": 0, "magnetic_order": "none"}, "notes_on_the_results": {"notes": ["The undoped crystal's own electrons and holes change the coefficient by 10 μV/K or more up to 10¹⁸ per cm³ at 600 K and up to 10¹⁹ at 900 K, and the second set's often at heavier doping and lower temperature too. Those values hang on the gap, and on giving electrons and holes the same relaxation time. r²SCAN usually makes a gap too narrow. HSE06 gives these bands a gap of 0.70 eV.", "The bands have a gap of 0.53 eV, against a gap of 0.56 eV without spin–orbit coupling.", "Within 0.3 eV of their bottom, the conduction bands have minima at Γ (one valley) and at Γ (one valley, 0.06 eV higher).", "The sums count the calculated bands' states within 1.2 eV of the band edges, with BoltzTraP2's limit on the Fermi function's argument (fd._FD_XMAX) set to 60. For the second set, our script finds the mean squared velocity at each energy in bins of 0.005 meV, on up to eight randomly shifted k-meshes.", "BoltzTraP2 interpolated the bands from 584 k-points that symmetry leaves distinct, and misses further points near the edges by about 1 meV. The crystal's lattice planes lie up to 10.1 Å apart, so each k-point near a band edge was put on a line of 16 across the zone, at right angles to those planes. As a check, the sums were repeated with lines of half as many, and with a Fourier series that is smoother from one line to the next, each time with other random shifts. That changes the given tables of Seebeck coefficients and conductivities by 5% or less, with a coefficient's size taken as at least 86 μV/K and at most 500. Any that it changes by over 5%, or doesn't give, is null, as is an axis's coefficient wherever its conductivity is. So is any mass or power factor that rests on one, or itself changes by over 10%, or whose best doping isn't settled.", "The remaining notes are on the crystal's structure and ground state.", "At its size, the gap in r²SCAN+rVV10 is typically 20 to 40% too narrow, by our tests, and can be under half the real one."]}, "run_times": {"this_property": ["r²SCAN single point, 2 runs (20 atoms): 15 s (24 k-points) and 24 s (72 k-points) on 4 vCPUs (AMD EPYC).", "r²SCAN single point with band energies (20 atoms, 54 k-points, bands at 74 k-points): 22 s on 16 vCPUs (AMD EPYC).", "r²SCAN single point with band energies (20 atoms, 54 k-points, bands at 5 k-points): 21 s on 4 vCPUs (AMD EPYC).", "r²SCAN+SOC single point with band energies, 7 runs (20 atoms, 36 k-points): from 31 s (bands at 24 k-points) to 9.8 min (bands at 153 k-points) on 16 vCPUs, summing to 24 min.", "BoltzTraP2, band interpolation and Boltzmann transport, 3 runs (20 atoms, 18 bands): from 14 s (584 irreducible k-points) to 21 s (376 irreducible k-points) on 4 vCPUs (AMD EPYC), summing to 55 s.", "BoltzTraP2, band interpolation and search for valleys (20 atoms, 18 bands, 132 irreducible k-points): 4 s on 4 vCPUs (AMD EPYC).", "Together these used 6.7 vCPU-hours."]}}